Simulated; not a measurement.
{"formula": "Na2TcCl2F4", "space_group": "C2/m", "property": "orbital make-up of the electronic states", "method": {"name": "r²SCAN, with Löwdin's projections of the states", "program": "our DFT code", "known_error": "In our tests on 61 crystals, our DFT code and VASP agreed within 0.05 eV on a centre and 1 point on a share nine times in ten, but another choice of orbitals often changes a share by 10 to 60% of itself, and typically moves a centre by 0.1 eV, or by 0.3 for an early metal's d and 0.7 for a metal's p."}, "notes": ["Our DFT code projects the states on free atoms' orbitals, made orthogonal by Löwdin's method, and our own script averages over energy, so counts and shares are approximate.", "A shell's centre is the mean energy of the middle 80% of its filled states, over all its element's atoms, and its marks are the means around their 10% and 90% points. Its count includes its share of the bonds, so a formally empty shell has one too.", "What a shell has below the lowest energy that is counted, as in the 2s bands of N, O and F, is left out, so its count can be short.", "Energies are from the valence-band top, and states are counted down to −12 eV. A shell may have gaps between its marks, so its centre is a mean and needn't be a level. Weight in a distant band can pull a mark far out, and the centre too.", "The shares of the highest filled and the lowest empty state are means over any states that are degenerate with them. Those within 0.3 eV can differ, since a flatter band nearby can outweigh that state.", "The rest of the states lies in shells that aren't named, such as most elements' outer s, or in no orbital, as between the atoms. Most metals' empty p shells aren't projected on, so their neighbours' counts and shares take in part of that weight.", "The remaining notes are on the crystal's structure and ground state.", "r²SCAN can choose the wrong magnetic order, or give one to a crystal that really has none."], "caution": "The crystal's structure or ground state is in some doubt; see the notes after the results.", "structure": {"cell": {"a": 10.491, "b": 6.989, "c": 5.884, "beta": 132.63}, "sites": [["Na", "4i", 0.3175, 0, 1.0223], ["Tc", "2a", 0, 0, 0], ["Cl", "4i", 0.2784, 0, 0.5005], ["F", "8j", 0.0872, 0.1891, 0.891]], "relaxed_in": "r²SCAN", "starting_structure": "a calculated one from the Alexandria database"}, "values": {"filled_shells": {"Tc 4d": {"electrons_per_atom": 4.7, "centre_eV": -3.37, "lower_mark_eV": -6.2, "upper_mark_eV": -0.4}, "Cl 3p": {"electrons_per_atom": 5.5, "centre_eV": -2.33, "lower_mark_eV": -4.5, "upper_mark_eV": -1.1}, "F 2p": {"electrons_per_atom": 5.6, "centre_eV": -4.31, "lower_mark_eV": -6.0, "upper_mark_eV": -2.7}}, "shares_within_0.3_eV_of_the_valence_band_top_percent": {"Cl 3p": 45, "Tc 4d": 42, "F 2p": 12, "the rest": 1}, "shares_within_0.3_eV_of_the_conduction_band_bottom_percent": {"Tc 4d": 80, "F 2p": 10, "Cl 3p": 9, "the rest": 2}, "shares_of_the_highest_filled_state_percent": {"Cl 3p": 54, "Tc 4d": 36, "F 2p": 9}, "shares_of_the_lowest_empty_state_percent": {"Tc 4d": 80, "F 2p": 10, "Cl 3p": 6, "the rest": 3}, "other_spins_edge_below_the_valence_band_top_eV": 0.86, "other_spins_edge_above_the_conduction_band_bottom_eV": 0.58, "top_and_bottom_have_opposite_spins": true}, "ground_state": {"method": "r²SCAN", "program": "our DFT code", "energy_above_hull_meV_per_atom": 47, "magnetic_order": "ferromagnetic", "kind_of_order_is_decided_in_this_method": false}, "notes_on_the_results": {"notes": ["The remaining notes are on the crystal's structure and ground state.", "The crystal's relaxation moved far from the starting structure.", "The magnetic order is undecided, since the lowest states are too close to rank with confidence.", "The gap depends on the order: in r²SCAN and on the same k-points, another state, with opposed spins and no net moment, has a gap that is 0.30 eV wider.", "Without a U, the gap in r²SCAN of a compound with moments on an open d shell can be several times too narrow."]}, "run_times": {"this_property": ["Our DFT code, r²SCAN single point with density of states (9 atoms, 5×5×5 k-mesh, 11×11×11 k-mesh for the density of states, spin-polarised): 39 s on 16 vCPUs (Intel Xeon)."]}}